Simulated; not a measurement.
{"series": "Guests making the same hops into vacancies of amorphous NbN, in which only the guest changes", "guest": "Re", "host": "amorphous NbN", "what": "One Re atom on a site of Nb, hopping into a vacancy of that site's element beside it. A real glass needn't diffuse by vacancies, which can close up, above all when it's warm.", "method": "Plane-wave PAW DFT in our DFT code, in neutral cells at the host's own lattice, with a Gaussian smearing of 0.1 eV and no vibrational terms. r²SCAN relaxed the atoms to about 0.025 eV/Å, and ran climbing-image elastic bands to 0.06, at the one k-point (¼, ¼, ¼) and without the program's default test that a top has only one unstable direction. Its energies are single points with a search for lower electronic states, on a shifted 2×2×2 mesh, with a smooth cutoff centred on 510 eV, and are extrapolated to no smearing. PBEsol and RPBE have the same structures, scaled to the host's volume in that functional, with no relaxation or search of their own, so a very low barrier can come out negative. They start from r²SCAN's state, or for a foreign guest from V to Ni afresh, with a moment on it.", "search": "The learned potential PET-MAD-S 1.6 tried 24 random vacancies, each with up to three of its nearest like atoms. 23 stayed open at both ends of a hop with a barrier, and each took its easiest such hop. r²SCAN ran 12 of them for the host's own atom, and these are among those that it confirmed. So they aren't a fair sample of all its sites, and probably favour that atom over a guest. A guest starts from that atom's band. The potential also relaxed three bowed paths for it, and r²SCAN ran the lowest that went another way, if that was about as low. Other neighbours' hops, and the vacancy's way back round the guest, weren't tried.", "definitions": "The substitution energy is that of exchanging a host atom for the guest, with both elements as reservoirs. It and the binding count from any lower state to which the host relaxed once its atom was put back (host_settled_by_eV). A vacancy's formation energy is against its own element too. The binding is positive where the guest makes the vacancy cheaper to form. The barrier is the path's top over its start. The activation over the host's own atom is the guest's barrier, less that atom's on the same hop and less the binding. An element's reference is its crystal, relaxed in each functional: hexagonal close-packed Re; body-centred cubic Nb. A rate is (kT/h) exp(−barrier/kT), with that prefactor assumed, for a guest that is already at the start. It ignores the hop back, and so is no rate of diffusion. Neighbours lie within 0.45 Å of the sum of the two covalent radii. Charges and volumes are Bader's, and are null where the program warned of unstable basins at or beside the guest, and for Be, whose charges proved erratic. Moments are Hirshfeld's, and in a host that is otherwise no magnet a small one on the cell alone may be an artefact. atoms_near lists those within 3.6 Å of the guest, by their x, y and z from it in Å. band is at the one k-point, and gives each image's distance of the guest from its start in Å, and its energy in eV. Of the other bands, an unfinished one was usually stopped as too high, so its top is no saddle, and one to no well ends under 0.05 eV below its top. band's_warnings are the program's own codes. estimated_change_at_a_relaxed_volume_eV comes from the pressures and the bulk modulus, and isn't included in any value.", "lab_check": "This sort of host hasn't been checked. In metallic glasses, changes between guests in the main method's mean activation over the host's own atom missed those in measured activation energies of diffusion by 105% of their size.", "known_errors": "Sites differ, and one guest's barriers in one host scatter by a median 60% of their mean. A missed path leaves a barrier too high. Twice as many bowed paths from another seed moved 48 barriers by a mean of 0.000 eV (0.0% of their mean size). Going from the one k-point to the mesh moved 1309 barriers of voids and vacancies by a mean of 0.05 eV (5% of their mean size), and a 3×3×3 mesh then moved 16 voids' barriers by a mean of 0.02 eV (1% of their mean size). VASP's r²SCAN, on the same structures, differed from 23 barriers by a mean of 0.005 eV (0.5% of their mean size). The test of a top's order left 13 voids' barriers unchanged, 12 of them in metallic glasses. Three more, in trial cells of nitrides, gave no comparison, as the repeat found a lower start. No larger cell was tried.", "the_host": {"cells": "3 periodic cells with no surface, chosen from four or five for a low energy and no strong Bragg peak, though so small a cell can be partly ordered or demixed. Learned potentials quenched them from the melt (NEP89, under 1 GPa, at about 100 K/ps; PET-MAD-S 1.6 at about 200 K/ps), with springs to keep hot anions from pairing. The learned PET-MAD-S 1.6 annealed each briefly and kept whichever of 500 or more local disturbances, swaps of unlike atoms among them, lowered it, and r²SCAN relaxed it to about zero stress. Such a glass can still settle further, and a deposited film can be more porous, less pure or crystalline.", "atoms_in_a_cell": {"N": 56, "Nb": 56}, "in_r²SCAN_without_spin": {"density_g_cm3": 7.47, "one_cell's_rough_bulk_modulus_GPa": 240, "states_at_the_Fermi_level_per_eV_and_atom": 0.36, "mean_Bader_charges_e": {"N": -1.64, "Nb": 1.64}}}, "over_the_hops": {"on_Nb_sites": {"substitution_energy_eV": {"count": 4, "mean": {"r²SCAN": 2.61, "PBEsol": 2.6, "RPBE": 2.49}, "r²SCAN's_range": [1.87, 3.25], "r²SCAN's_standard_error": 0.31, "methods'_agreement_beyond_0.05_eV": {"on_each_member's_sign": {"agree": 4, "disagree": 0}, "on_each_pair's_order": {"agree": 6, "disagree": 0}}}, "binding_to_the_vacancy_eV": {"count": 4, "mean": {"r²SCAN": -0.08, "PBEsol": -0.06, "RPBE": -0.02}, "r²SCAN's_range": [-0.4, 0.24], "r²SCAN's_standard_error": 0.13, "methods'_agreement_beyond_0.05_eV": {"on_each_member's_sign": {"agree": 2, "disagree": 1, "too_close_to_tell": 1}, "on_each_pair's_order": {"agree": 5, "disagree": 0, "too_close_to_tell": 1}}}, "barrier_eV": {"count": 4, "mean": {"r²SCAN": 1.56, "PBEsol": 1.51, "RPBE": 1.54}, "r²SCAN's_range": [0.75, 2.33], "r²SCAN's_standard_error": 0.34, "methods'_agreement_beyond_0.05_eV": {"on_each_member's_sign": {"agree": 4, "disagree": 0}, "on_each_pair's_order": {"agree": 6, "disagree": 0}}}, "activation_over_the_host's_own_atom_eV": {"count": 4, "mean": {"r²SCAN": 0.22, "PBEsol": 0.03, "RPBE": 0.11}, "r²SCAN's_range": [-0.57, 0.69], "r²SCAN's_standard_error": 0.3, "methods'_agreement_beyond_0.05_eV": {"on_each_member's_sign": {"agree": 3, "disagree": 0, "too_close_to_tell": 1}, "on_each_pair's_order": {"agree": 5, "disagree": 0, "too_close_to_tell": 1}}}}}, "hops": [{"hop": 1, "cell": 1, "between_sites_of": "Nb", "barrier_eV": {"r²SCAN": 2.33, "PBEsol": 2.39, "RPBE": 2.31}, "end_over_start_eV": {"r²SCAN": 0.28, "PBEsol": 0.32, "RPBE": 0.36}, "substitution_energy_eV": {"r²SCAN": 2.94, "PBEsol": 2.83, "RPBE": 2.78}, "binding_to_the_vacancy_eV": {"r²SCAN": 0.24, "PBEsol": 0.25, "RPBE": 0.27}, "activation_over_the_host's_own_atom_eV": {"r²SCAN": 0.09, "PBEsol": 0.05, "RPBE": -0.04}, "barrier_of_the_host's_own_atom_eV": {"r²SCAN": 2.01, "PBEsol": 2.09, "RPBE": 2.08}, "vacancy's_formation_energy_with_no_guest_eV": {"r²SCAN": 2.14, "PBEsol": 2.45, "RPBE": 1.7}, "log10_of_the_hop's_rate_per_s": {"100 °C": {"r²SCAN": -18.6, "PBEsol": -19.3, "RPBE": -18.3, "spread": 1.0}, "400 °C": {"r²SCAN": -4.3, "PBEsol": -4.7, "RPBE": -4.1, "spread": 0.6}}, "in_r²SCAN": {"with_no_vacancy": {"distance_from_the_site_Å": 0.1, "neighbours": {"N": {"count": 5, "shortest_Å": 2.08, "mean_Å": 2.15}, "Nb": {"count": 11, "shortest_Å": 2.8, "mean_Å": 3.1}}, "charge_e": 0.86, "volume_Å³": 14.6, "moment_μB": 0.0}, "at_the_start": {"neighbours": {"N": {"count": 5, "shortest_Å": 2.05, "mean_Å": 2.13}, "Nb": {"count": 9, "shortest_Å": 2.81, "mean_Å": 3.06}}, "charge_e": 1.03, "volume_Å³": 14.8, "moment_μB": 0.0, "atoms_near": "N 1.29 0.83 1.37; N -0.30 1.91 -0.75; N -0.61 -1.04 1.73; N -0.72 -0.29 -2.03; N 0.98 -1.91 -0.68; Nb -2.51 -0.99 0.77; Nb -2.08 1.86 0.50; Nb 1.41 -0.93 -2.42; Nb -0.37 0.90 2.79; Nb -1.23 -2.25 -1.68; Nb 0.00 -2.93 0.92; Nb 1.14 2.91 0.61; Nb 1.18 1.89 -2.35; N -3.12 0.47 -0.85; Nb -1.85 1.75 -2.30"}, "at_the_top": {"neighbours": {"N": {"count": 4, "shortest_Å": 1.96, "mean_Å": 2.03}, "Nb": {"count": 6, "shortest_Å": 2.6, "mean_Å": 3.1}}, "charge_e": 1.46, "volume_Å³": 14.3, "moment_μB": 0.6, "cell's_moment_μB": 0.8, "moment's_size_in_each_method_μB": {"r²SCAN": 0.6, "PBEsol": 0.0, "RPBE": 0.2}, "atoms_near": "N 0.22 0.64 1.84; N -0.14 -1.98 -0.23; N -1.37 1.50 -0.29; N 1.47 0.10 -1.50; Nb -0.04 1.65 -2.01; N 1.56 2.35 -0.23; N -1.81 -0.48 -2.16; Nb -0.04 2.69 1.06; Nb 0.19 -1.16 -2.67; N -1.82 -1.33 2.29; Nb 1.61 -2.74 0.55; N 3.09 -1.31 0.34; Nb -2.34 -2.23 -1.23; Nb -1.50 0.55 3.16"}, "moving_most_across_the_top": "the guest", "at_the_end": {"neighbours": {"N": {"count": 5, "shortest_Å": 2.01, "mean_Å": 2.07}, "Nb": {"count": 9, "shortest_Å": 2.94, "mean_Å": 3.08}}, "charge_e": 1.14, "volume_Å³": 15.2, "moment_μB": 0.0}, "jump_Å": 3.0, "neighbours_left_behind": 10, "other_atoms_that_moved_over_1_Å": [], "band": [[0.0, 0.0], [0.1, 0.25], [0.6, 1.18], [1.3, 2.39], [1.8, 1.89], [2.1, 1.77], [2.3, 1.08], [2.7, 1.26], [2.8, 1.06], [3.0, 0.38], [3.0, 0.28]], "moved_with_spin": false, "rise_in_the_cell's_pressure_from_start_to_top_GPa": -0.07, "estimated_change_at_a_relaxed_volume_eV": {"barrier": 0.0}}}, {"hop": 2, "cell": 1, "between_sites_of": "Nb", "barrier_eV": {"r²SCAN": 1.36, "PBEsol": 1.1, "RPBE": 1.37}, "end_over_start_eV": {"r²SCAN": 0.7, "PBEsol": 0.54, "RPBE": 0.75}, "substitution_energy_eV": {"r²SCAN": 2.37, "PBEsol": 2.39, "RPBE": 2.27}, "binding_to_the_vacancy_eV": {"r²SCAN": -0.08, "PBEsol": -0.06, "RPBE": -0.04}, "activation_over_the_host's_own_atom_eV": {"r²SCAN": 0.69, "PBEsol": 0.25, "RPBE": 0.5}, "barrier_of_the_host's_own_atom_eV": {"r²SCAN": 0.76, "PBEsol": 0.9, "RPBE": 0.91}, "vacancy's_formation_energy_with_no_guest_eV": {"r²SCAN": 1.62, "PBEsol": 2.1, "RPBE": 1.29}, "log10_of_the_hop's_rate_per_s": {"100 °C": {"r²SCAN": -5.5, "PBEsol": -2.0, "RPBE": -5.5, "spread": 3.5}, "400 °C": {"r²SCAN": 2.9, "PBEsol": 4.9, "RPBE": 2.9, "spread": 2.0}}, "in_r²SCAN": {"with_no_vacancy": {"distance_from_the_site_Å": 0.2, "neighbours": {"N": {"count": 5, "shortest_Å": 2.06, "mean_Å": 2.15}, "Nb": {"count": 10, "shortest_Å": 2.78, "mean_Å": 3.05}}, "charge_e": 0.85, "volume_Å³": 14.9, "moment_μB": 0.0}, "at_the_start": {"neighbours": {"N": {"count": 5, "shortest_Å": 1.99, "mean_Å": 2.15}, "Nb": {"count": 9, "shortest_Å": 2.73, "mean_Å": 3.06}}, "charge_e": 0.96, "volume_Å³": 15.1, "moment_μB": 0.0, "atoms_near": "N -1.26 -0.15 -1.54; N 0.66 1.93 -0.27; N -1.73 -0.29 1.14; N 1.54 -0.33 -1.63; N 2.11 0.17 1.04; Nb 2.11 -1.73 0.03; Nb 0.42 1.61 -2.32; Nb -0.03 -1.91 -2.22; Nb -1.21 1.12 2.53; Nb 1.21 -0.79 2.67; Nb 1.46 2.12 1.75; Nb -2.68 -1.52 -0.46; N 0.74 -2.56 1.68; Nb 2.81 1.27 -0.66; N -1.55 2.71 1.13; Nb -1.41 -1.83 2.71"}, "at_the_top": {"neighbours": {"N": {"count": 7, "shortest_Å": 2.01, "mean_Å": 2.22}, "Nb": {"count": 9, "shortest_Å": 2.89, "mean_Å": 3.11}}, "charge_e": 1.65, "volume_Å³": 12.0, "moment_μB": 0.0, "atoms_near": "N 0.39 1.40 1.38; N 0.31 -1.54 1.40; N 0.82 -1.48 -1.31; N -1.67 1.37 -0.25; N -1.77 -1.26 -0.12; N 0.74 1.27 -1.80; N 2.52 0.57 0.00; Nb -1.66 1.49 1.83; Nb -1.75 -1.36 1.96; Nb -0.49 -2.91 -0.24; Nb 1.60 2.49 -0.25; Nb 0.89 -0.17 2.88; Nb 2.45 -0.06 -1.93; N -1.82 -0.28 -2.66; Nb -1.09 2.40 -1.99; Nb -3.15 0.00 -1.08; Nb -0.12 -1.40 -3.14"}, "moving_most_across_the_top": "N, 2.6 Å from the guest", "at_the_end": {"neighbours": {"N": {"count": 6, "shortest_Å": 2.05, "mean_Å": 2.12}, "Nb": {"count": 9, "shortest_Å": 2.78, "mean_Å": 3.08}}, "charge_e": 1.6, "volume_Å³": 12.2, "moment_μB": 0.0}, "jump_Å": 2.63, "neighbours_left_behind": 9, "other_atoms_that_moved_over_1_Å": [], "band": [[0.0, 0.0], [0.2, 0.08], [0.5, 0.35], [0.9, 0.76], [1.4, 0.35], [1.6, 0.28], [1.9, 0.48], [2.3, 1.03], [2.5, 1.33], [2.6, 0.77]], "moved_with_spin": false, "rise_in_the_cell's_pressure_from_start_to_top_GPa": -0.81, "estimated_change_at_a_relaxed_volume_eV": {"barrier": -0.04}}}, {"hop": 3, "cell": 2, "between_sites_of": "Nb", "barrier_eV": {"r²SCAN": 1.8, "PBEsol": 1.93, "RPBE": 1.71}, "end_over_start_eV": {"r²SCAN": 1.12, "PBEsol": 1.41, "RPBE": 1.17}, "substitution_energy_eV": {"r²SCAN": 3.25, "PBEsol": 3.22, "RPBE": 3.12}, "binding_to_the_vacancy_eV": {"r²SCAN": -0.06, "PBEsol": -0.05, "RPBE": 0.13}, "activation_over_the_host's_own_atom_eV": {"r²SCAN": -0.57, "PBEsol": -0.6, "RPBE": -0.69}, "barrier_of_the_host's_own_atom_eV": {"r²SCAN": 2.43, "PBEsol": 2.58, "RPBE": 2.27}, "vacancy's_formation_energy_with_no_guest_eV": {"r²SCAN": 0.37, "PBEsol": 0.47, "RPBE": -0.12}, "log10_of_the_hop's_rate_per_s": {"100 °C": {"r²SCAN": -11.4, "PBEsol": -13.2, "RPBE": -10.2, "spread": 3.0}, "400 °C": {"r²SCAN": -0.3, "PBEsol": -1.3, "RPBE": 0.4, "spread": 1.7}}, "in_r²SCAN": {"with_no_vacancy": {"distance_from_the_site_Å": 0.1, "neighbours": {"N": {"count": 6, "shortest_Å": 2.06, "mean_Å": 2.23}, "Nb": {"count": 12, "shortest_Å": 2.62, "mean_Å": 3.27}}, "charge_e": 1.22, "volume_Å³": 14.1, "moment_μB": 0.0}, "at_the_start": {"neighbours": {"N": {"count": 4, "shortest_Å": 1.96, "mean_Å": 2.04}, "Nb": {"count": 8, "shortest_Å": 2.84, "mean_Å": 3.12}}, "charge_e": 1.12, "volume_Å³": 16.1, "moment_μB": 0.0, "atoms_near": "N 1.13 1.48 -0.61; N 0.42 -2.00 0.23; N 0.69 0.20 1.93; N -1.93 -0.71 -0.43; Nb -0.94 -2.38 -1.25; N -1.89 1.31 1.68; Nb 2.76 0.10 -0.92; Nb 2.06 -1.43 1.55; Nb 0.47 1.28 -2.67; Nb 2.07 1.85 1.36; Nb -2.22 0.36 -2.32; N -1.48 -1.71 2.36; Nb -3.29 0.88 0.32; N 2.01 -0.23 -2.89; Nb -0.31 1.74 3.07"}, "at_the_top": {"neighbours": {"N": {"count": 3, "shortest_Å": 1.92, "mean_Å": 1.99}, "Nb": {"count": 8, "shortest_Å": 2.79, "mean_Å": 3.15}}, "charge_e": 1.1, "volume_Å³": 17.4, "moment_μB": 0.5, "cell's_moment_μB": 0.5, "moment's_size_in_each_method_μB": {"r²SCAN": 0.5, "PBEsol": 0.0, "RPBE": 0.0}}, "moving_most_across_the_top": "N, 2.7 Å from the guest", "at_the_end": {"neighbours": {"N": {"count": 5, "shortest_Å": 2.1, "mean_Å": 2.17}, "Nb": {"count": 9, "shortest_Å": 2.76, "mean_Å": 3.12}}, "charge_e": 1.1, "volume_Å³": 14.6, "moment_μB": 0.0}, "jump_Å": 2.88, "neighbours_left_behind": 8, "other_atoms_that_moved_over_1_Å": [], "band": [[0.0, 0.0], [0.7, 1.02], [1.0, 0.74], [1.1, 0.4], [1.7, 1.49], [2.0], [2.1, 1.14], [2.6, 1.28], [2.9, 0.94]], "moved_with_spin": false, "rise_in_the_cell's_pressure_from_start_to_top_GPa": 0.53, "estimated_change_at_a_relaxed_volume_eV": {"barrier": -0.01}}}, {"hop": 4, "cell": 3, "between_sites_of": "Nb", "barrier_eV": {"r²SCAN": 0.75, "PBEsol": 0.63, "RPBE": 0.76}, "end_over_start_eV": {"r²SCAN": -0.31, "PBEsol": -0.33, "RPBE": -0.28}, "substitution_energy_eV": {"r²SCAN": 1.87, "PBEsol": 1.97, "RPBE": 1.77}, "binding_to_the_vacancy_eV": {"r²SCAN": -0.4, "PBEsol": -0.38, "RPBE": -0.43}, "activation_over_the_host's_own_atom_eV": {"r²SCAN": 0.68, "PBEsol": 0.43, "RPBE": 0.67}, "barrier_of_the_host's_own_atom_eV": {"r²SCAN": 0.47, "PBEsol": 0.57, "RPBE": 0.51}, "vacancy's_formation_energy_with_no_guest_eV": {"r²SCAN": 1.53, "PBEsol": 1.88, "RPBE": 1.11}, "log10_of_the_hop's_rate_per_s": {"100 °C": {"r²SCAN": 2.8, "PBEsol": 4.4, "RPBE": 2.6, "spread": 1.8}, "400 °C": {"r²SCAN": 7.6, "PBEsol": 8.4, "RPBE": 7.5, "spread": 0.9}}, "in_r²SCAN": {"with_no_vacancy": {"distance_from_the_site_Å": 0.5, "neighbours": {"N": {"count": 4, "shortest_Å": 2.09, "mean_Å": 2.13}, "Nb": {"count": 7, "shortest_Å": 2.64, "mean_Å": 2.85}}, "charge_e": 0.49, "volume_Å³": 17.0, "moment_μB": 0.0}, "at_the_start": {"neighbours": {"N": {"count": 4, "shortest_Å": 2.07, "mean_Å": 2.14}, "Nb": {"count": 6, "shortest_Å": 2.63, "mean_Å": 2.8}}, "charge_e": 0.64, "volume_Å³": 16.3, "moment_μB": 0.0, "atoms_near": "N 1.65 -0.73 1.02; N 1.19 0.69 -1.62; N -1.01 -1.12 1.55; N -1.52 1.54 -0.23; Nb -1.68 -1.99 -0.42; Nb 0.29 -1.03 -2.44; Nb -2.48 0.24 1.11; Nb -0.68 1.74 -2.10; N -0.02 2.04 1.95; Nb 1.37 0.63 2.52; Nb 0.67 -2.45 1.66"}, "at_the_top": {"neighbours": {"N": {"count": 4, "shortest_Å": 2.01, "mean_Å": 2.09}, "Nb": {"count": 8, "shortest_Å": 2.58, "mean_Å": 3.07}}, "charge_e": 0.89, "volume_Å³": 15.6, "moment_μB": 0.0, "atoms_near": "N 0.75 -0.84 -1.67; N -0.64 0.47 1.93; N -2.09 0.24 -0.31; N 1.74 1.04 0.64; Nb -1.12 0.45 -2.28; Nb 0.75 2.51 -0.59; N 1.15 -2.16 1.26; Nb -1.94 1.94 0.95; Nb 0.86 -0.84 2.68; Nb -2.84 -1.17 1.02; Nb -0.33 -2.39 -2.35; Nb 0.86 2.08 2.55; Nb 1.81 0.91 -2.79; N -0.07 2.18 -2.69; N -1.63 -2.67 1.58"}, "moving_most_across_the_top": "the guest", "at_the_end": {"neighbours": {"N": {"count": 4, "shortest_Å": 2.04, "mean_Å": 2.15}, "Nb": {"count": 7, "shortest_Å": 2.62, "mean_Å": 3.02}}, "charge_e": 0.66, "volume_Å³": 17.0, "moment_μB": 0.0}, "jump_Å": 2.9, "neighbours_left_behind": 7, "other_atoms_that_moved_over_1_Å": [], "band": [[0.0, 0.0], [0.5, 0.48], [1.0, 0.56], [1.5, 0.68], [1.9, 0.35], [2.0, 0.06], [2.3, -0.02], [2.5, -0.39], [2.9, -0.3]], "band's_warnings": ["neb_end_point"], "moved_with_spin": false, "rise_in_the_cell's_pressure_from_start_to_top_GPa": -0.39, "estimated_change_at_a_relaxed_volume_eV": {"barrier": 0.0}}}], "run_times": ["r²SCAN relaxations and elastic bands in our DFT code, for a hop into a vacancy, 3 runs (111 atoms): 34 to 56 s each on one H200.", "searches for lower electronic states, and single points in r²SCAN, PBEsol and RPBE, in our DFT code, 7 runs (111 to 112 atoms): 28 to 86 s each on one H200.", "a search for paths on the learned potential PET-MAD-S 1.6, 4 runs (111 atoms): 538 to 1,342 s each on 4 vCPUs (AMD EPYC, Intel Xeon).", "r²SCAN relaxations and elastic bands in our DFT code, for a hop into a vacancy, 5 runs (111 atoms): 35 to 67 s each on one H100.", "searches for lower electronic states, and single points in r²SCAN, PBEsol and RPBE, in our DFT code, 8 runs (111 to 112 atoms): 27 to 105 s each on one H100.", "r²SCAN relaxations in our DFT code, of a guest on the host's site, 4 runs (112 atoms): 109 to 207 s each on 8 vCPUs (AMD EPYC 9755).", "r²SCAN relaxation of an element's crystal in our DFT code, 2 runs (1 to 2 atoms): 9 to 13 s each on 8 vCPUs (AMD EPYC).", "PBEsol relaxation of an element's crystal in our DFT code, 2 runs (1 to 2 atoms): 7 to 9 s each on 8 vCPUs (AMD EPYC).", "RPBE relaxation of an element's crystal in our DFT code, 2 runs (1 to 2 atoms): 6 to 10 s each on 8 vCPUs (AMD EPYC)."]}